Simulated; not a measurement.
{"formula": "Ni12GaSn3", "space_group": "P4/mmm", "property": "Mössbauer parameters", "of": {"nucleus": "119Sn"}, "method": {"name": "r²SCAN", "program": "dft", "known_error": "In our tests its isomer shifts missed 27 measured ones by 0.12 mm/s on average, and its splittings were typically a quarter off, and too large for tin(II)."}, "notes": ["The parameters are for atoms at rest. Velocities are for the γ ray of 23.87 keV. The splitting has the sign of eQVzz, for the excited level's tabulated quadrupole moment Q of −132 mb (Stone, IAEA, INDC(NDS)-0833, 2021). A site's number counts its element's sites in the structure's order.", "The hyperfine field rests on the calculated magnetic order, leaves out its orbital and dipolar parts, and isn't given as a value. At Sb in Pd₂MnSb it was 15% too large (Phys. Rev. C 13, OSTI 7362589).", "The isomer shift is against CaSnO₃ or SnO₂, from the density at the nucleus by a straight line that is fitted to the measured shifts of 27 sites. How well it ranks similar crystals hasn't been tested.", "Spin–orbit coupling is left out, which can move the gradients at and beside Sn. In our tests it moved some heavy elements' by next to nothing, and Bi's in Bi₂Se₃ by over half.", "The gradients are those of the magnetic state, whose order, uneven filling of the orbitals or slight distortion can give a site a gradient or an asymmetry that the structure's symmetry forbids."], "caution": "The crystal's structure or ground state is in some doubt; see the notes after the results.", "structure": {"cell": {"a": 3.662, "c": 14.536}, "sites": [["Ni", "1a", 0, 0, 0], ["Ni", "1b", 0, 0, 0.5], ["Ni", "2g", 0, 0, 0.2447], ["Ni", "4i", 0, 0.5, 0.1155], ["Ni", "4i", 0, 0.5, 0.3721], ["Ga", "1c", 0.5, 0.5, 0], ["Sn", "1d", 0.5, 0.5, 0.5], ["Sn", "2h", 0.5, 0.5, 0.244]], "relaxed_in": "r²SCAN", "starting_structure": "a calculated one from the Alexandria database"}, "values": {"sites": {"Sn1": {"isomer_shift_mm_per_s": 1.4, "quadrupole_splitting_mm_per_s": -0.01, "Vzz_1e21_V_per_m2": 0.18, "asymmetry": 0, "Vzz_axis": "along c", "contact_hyperfine_field_T": null}, "Sn2": {"isomer_shift_mm_per_s": 1.41, "quadrupole_splitting_mm_per_s": -0.1, "Vzz_1e21_V_per_m2": 1.21, "asymmetry": 0, "Vzz_axis": "along c", "contact_hyperfine_field_T": null}}, "mean_isomer_shift_mm_per_s": 1.41}, "ground_state": {"method": "r²SCAN", "program": "dft", "energy_above_hull_meV_per_atom": 8, "magnetic_order": "ferromagnetic", "kind_of_order_is_decided_in_this_method": false}, "notes_on_the_results": {"notes": ["At Sn1 the calculation gives a contact hyperfine field of −1.9 T, counted as positive along the crystal's net spin moment.", "At Sn2 the calculation gives a contact hyperfine field of −1.2 T, counted as positive along the crystal's net spin moment.", "By Löwdin's projections, Sn1's valence shell holds 1.47 s and 3.03 p electrons, of which the p orbital along the axis of Vzz holds 1.01 electrons, and the two across it 1.01 each on average; Sn2's valence shell holds 1.47 s and 3.02 p electrons, of which the p orbital along the axis of Vzz holds 1.00 electrons, and the two across it 1.01 each on average. These counts move charge from anions to cations, so they compare only between sites with like neighbours, and to about 0.03 electron. In our tests an imbalance of under 0.2 electron followed the gradient poorly. In a few test crystals an s electron was worth about +3.6 mm/s of shift, and a p electron −0.4.", "The remaining notes are on the crystal's structure and ground state.", "The magnetic order is undecided, since the lowest states are too close to rank with confidence. DFT often gives a metal weak moments that the real one lacks, so this one's may not be real."]}, "run_times": {"this_property": ["r²SCAN single point with electric field gradients, 2 runs (16 atoms, spin-polarised): 74 s (484 k-points) and 2.2 min (972 k-points) on 16 vCPUs (AMD EPYC).", "r²SCAN single point (16 atoms, 1,296 k-points, spin-polarised): 2.5 min on 16 vCPUs (AMD EPYC).", "Together these used 95 vCPU-minutes."]}}